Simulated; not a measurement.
{"step": "Zr(N(CH3)2)3(Cp)* + H* → Zr(N(CH3)2)3* + CpH*", "abbreviations": {"CpH": "cyclopentadiene, C5H6", "Cp": "cyclopentadienyl, C5H5"}, "face": "D0₂₃-ZrAl₃(110)", "about": "Part of a network of reactions for the thermal atomic layer deposition of ZrAl3 on itself. The slab was cut from the crystal at rev-vdW-DF2's lattice (a = 4.007, c = 17.296 Å), and is 8.6 Å thick, with its lowest 57% of atoms held and Al outermost. In rev-vdW-DF2 it had the lowest surface energy of 26 endings of 5 low-index faces that aren't polar, each in its smallest cell, at chemical potentials midway between those of the film's equilibria with its two neighbouring solids. In rev-vdW-DF2's tests of this slab with Cl, CO and an adatom, a finer k-mesh than the energies' moved an energy of adsorption by up to 0.03 eV (1.9%), a wider cell (where the site was the same) by 0.01 eV (0.7%), and more held layers by 0.05 eV (3.6%), where the percentages are of those energies' mean size. The film is taken to be this form of the crystal, though it may grow in another, or be amorphous.", "method": "Plane-wave PAW DFT in our DFT code. rev-vdW-DF2 made the structures and vibrations, from starts that learned potentials proposed, and r²SCAN+rVV10, optB88-vdW and RPBE are single points on those structures. optB88-vdW is close kin to rev-vdW-DF2, so their agreement shows little, and RPBE has no dispersion, so it binds large fragments too weakly. A star marks what is adsorbed. Each fragment is alone in its cell on a clean face, where a film that grows is crowded and rough. Energies are electronic, with no zero-point energy unless they say so. The slab is Al110Zr30, with its lowest 80 atoms held, in a cell of 2.45 nm² by 30 Å, with a dipole correction. Its k-mesh is 2×2 shifted for structures and 2×2 shifted for energies, which are extrapolated from a Gaussian smearing of 0.2 eV. Each energy had a search for lower electronic states. rev-vdW-DF2's also tested for a magnet, and the other methods have spin only where it found one. Wavenumbers are with the slab held still, so by the reduced mass the stretch of a bond to one of its atoms is too low, by up to about half where that atom is much the lighter. Reactants and products are each at their lowest found, and apart, from runs that aren't among those timed here. For a metal complex that any cycle doses, a whole silane, H2, O2, O3 and N2O, that is only among the forms in which it lands from the gas. Atoms count as bonded within 1.22 times the sum of their covalent radii plus 0.1 Å, and hollows of different stacking aren't told apart.", "search": "The learned potential PET-MAD began 64 scans, and refined the lowest. Another learned potential climbed from 32 copies of the lowest tops. DFT tried 4 of the lowest paths, and a lower one may exist. Moves between sites and conformers are taken to be faster than the step. One calculator jumped between all these structures, which is the likely cause of any warning on its trajectory's energy.", "known_errors": ["Against 15 barriers of small molecules on Ru, Rh, Ir and NiAl, derived from measurements (three are those of functionals that match molecular beams, one of them RPBE), the mean absolute error was 0.41 eV (46% of the mean size) in rev-vdW-DF2, 0.50 (55%) in r²SCAN+rVV10, 0.35 (39%) in optB88-vdW and 0.16 (18%) in RPBE. On average rev-vdW-DF2 put the 7 from the gas 0.56 eV (77%) too low, the 5 splittings on the surface 0.29 eV (31%) too low and the 3 recombinations 0.28 eV (22%) too high. In rev-vdW-DF2, 29 differences between them of over 0.2 eV (0.87 on average) were 58% off, and 86% had the right sign. So rev-vdW-DF2 missed our pass mark (0.2 eV and 25%, with differences under 50% off and 85% right in sign). RPBE met it. Trends between faces are barely tested. No measured case had a halogen, a precursor or a large ligand, or was on Mo or a silicide.", "In all 26 whole reactions that were checked against tabulated enthalpies (of metal halides, carbonyls and RuO₄), all four methods put the way from the gaseous precursor to the film too far uphill, by a mean 1.6 to 1.9 eV a molecule (47% to 57% of the mean size). Their spread doesn't show this error, and how it's shared among the steps is unknown.", "A random 162 steps were searched again on PET-MAD alone, about three times as hard and from another seed. In rev-vdW-DF2 its top was over 0.1 eV lower (about 14% of a typical barrier) in 24, and that much higher in 11. Only 10 of the lower ones were converged saddles that lead to the products, and those were at most 0.5 eV lower.", "As a test of the program alone, VASP made r²SCAN+rVV10 single points on the same structures for 1099 steps of smaller fragments without spin. Its barriers differed from our DFT code's by a mean 0.004 eV (0.6% of their mean size), and by at most 0.03."], "outcome": "The top is a saddle that was converged on DFT's forces, with a negative curvature along its mode. DFT relaxations from its two sides gave the structures before and after it. Those could stop at 0.05 eV/Å, so either may be a shelf and no true minimum.", "top_above_the_reactants_eV": {"rev-vdW-DF2": 1.27, "r²SCAN+rVV10": 1.34, "optB88-vdW": 1.34, "RPBE": 1.63, "range": "0.36 eV, 26% of their mean size (0.07 eV without RPBE)"}, "reaction_energy_eV": {"rev-vdW-DF2": -0.5, "r²SCAN+rVV10": -0.4, "optB88-vdW": -0.45, "RPBE": -0.67, "range": "0.27 eV, 53% of their mean size (0.10 eV without RPBE)", "signs": "agree"}, "rates": {"about": "By transition-state theory, at kT/h over the highest in free energy of the top and the two sides, with no tunnelling, diffusion or count of equivalent paths. Where two fragments meet, a constant is per site, and is to be multiplied by both coverages. The adsorbate's atoms vibrate harmonically on a rigid slab, with imaginary modes and those under 50 cm⁻¹ raised to that, which understates the entropy of what is loosely bound.", "°C": [200, 300, 400], "forward": {"rev-vdW-DF2_zero_point_change_to_the_top_eV": -0.02, "rev-vdW-DF2_prefactor_over_the_top_at_300_°C_per_s": "1.0e+12", "log10_rate_constant_per_s": {"rev-vdW-DF2": [-1.4, 1.0, 2.6], "r²SCAN+rVV10": [-2.0, 0.4, 2.2], "optB88-vdW": [-2.1, 0.4, 2.2], "RPBE": [-5.2, -2.2, -0.1], "range": [3.8, 3.2, 2.7], "range_without_RPBE": [0.7, 0.6, 0.4]}}, "backward": {"rev-vdW-DF2_zero_point_change_to_the_top_eV": -0.08, "rev-vdW-DF2_prefactor_over_the_top_at_300_°C_per_s": "4.0e+11", "log10_rate_constant_per_s": {"rev-vdW-DF2": [-6.5, -3.3, -1.1], "r²SCAN+rVV10": [-6.0, -2.9, -0.8], "optB88-vdW": [-6.6, -3.4, -1.2], "RPBE": [-12.0, -7.9, -5.0], "range": [6.0, 5.0, 4.2], "range_without_RPBE": [0.6, 0.5, 0.4]}}}, "in_rev-vdW-DF2": {"apart": {"Zr(N(CH3)2)3(Cp)*": "Zr to 2 Al; N to 1 Al (×2)", "H*": "H to 2 Al", "Zr(N(CH3)2)3*": "Zr to 4 Al and 1 Zr; N to 1 Al (×2)", "CpH*": "C to 1 Al (×2)"}, "along_the_path": {"before": {"eV_against_the_top_on_the_structures_mesh": -1.38, "parting_Zr1–C29_Å": 2.55, "forming_C37–H39_Å": 2.92, "bonded": "Zr to 4 Al; N to 1 Al (×3); H to 1 Al"}, "top": {"eV_against_the_top_on_the_structures_mesh": 0.0, "parting_Zr1–C29_Å": 2.44, "forming_C37–H39_Å": 1.44, "bonded": "Zr to 4 Al and 1 Zr; N to 1 Al (×3)"}, "after": {"eV_against_the_top_on_the_structures_mesh": -0.56, "parting_Zr1–C29_Å": 3.62, "forming_C37–H39_Å": 1.1, "bonded": "Zr to 4 Al and 1 Zr; N to 1 Al (×3)"}}, "at_the_top": {"bonds_to_the_slab_Å": {"Zr1–Al(s)": [3.07, 3.08, 3.1, 3.17], "Zr1–Zr(s)": [3.25], "N6–Al(s)": [1.99], "N15–Al(s)": [1.96], "N24–Al(s)": [2.01]}, "own_bonds_Å": {"Zr1–C2": 2.69, "Zr1–N6": 2.35, "C2–N6": 1.46, "N6–C7": 1.47, "Zr1–N15": 2.54, "C11–N15": 1.48, "N15–C16": 1.46, "Zr1–N24": 2.39, "C20–N24": 1.49, "N24–C25": 1.49, "Zr1–C29": 2.44, "C29–C31": 1.42, "C31–C33": 1.42, "C33–C35": 1.39, "Zr1–C37": 2.73, "C29–C37": 1.48, "C35–C37": 1.46, "Zr1–H39": 2.1}, "bader_charge_e": -1.28, "bader_charges_e": {"Zr1": 1.73, "C2": 0.25, "N6": -1.35, "C7": 0.32, "C11": 0.3, "N15": -1.34, "C16": 0.3, "C20": 0.27, "N24": -1.35, "C25": 0.28, "C29": -0.26, "C31": -0.07, "C33": -0.04, "C35": -0.04, "C37": -0.1}, "work_function_eV": {"clean": 4.21, "with_it": 3.8}, "d_band_centre_of_the_bonded_atoms_when_clean_eV": 1.24, "largest_move_of_a_slab_atom_Å": 0.31, "wavenumbers_cm-1": "968i 42 67 68 83 95 102 109 121 131 147 151 165 182 187 206 214 220 222 225 237 245 250 259 264 268 272 319 332 338 381 421 428 450 476 506 507 564 591 646 705 752 788 810 858 876 882 897 903 946 988 1012 1019 1037 1049 1052 1056 1061 1063 1071 1088 1093 1108 1114 1117 1120 1133 1182 1194 1197 1238 1260 1342 1369 1370 1375 1378 1382 1393 1395 1401 1406 1414 1415 1421 1424 1435 1440 1442 1446 1457 1463 1465 1468 2705 2815 2856 2860 2873 2890 2895 2911 2914 2937 2942 2950 2972 2986 2999 3030 3034 3061 3080 3096 3104 3116 3128", "structure_Å": "Zr1 0.00 0.00 1.76; C2 1.56 -2.08 2.45; H3 2.21 -2.97 2.31; H4 2.01 -1.33 1.77; H5 1.65 -1.74 3.50; N6 0.17 -2.33 2.07; C7 -0.36 -3.37 2.96; H8 0.37 -4.20 3.04; H9 -1.29 -3.79 2.57; H10 -0.55 -2.98 3.98; C11 -3.03 -1.64 2.74; H12 -2.70 -2.61 2.34; H13 -2.75 -1.58 3.81; H14 -4.13 -1.64 2.69; N15 -2.48 -0.52 1.95; C16 -3.28 0.65 2.31; H17 -3.27 0.82 3.40; H18 -2.95 1.55 1.78; H19 -4.37 0.48 2.06; C20 2.15 2.58 2.25; H21 3.02 3.06 1.76; H22 2.28 2.68 3.33; H23 1.25 3.11 1.94; N24 2.10 1.14 1.88; C25 3.29 0.56 2.58; H26 3.09 0.48 3.66; H27 3.56 -0.43 2.19; H28 4.16 1.21 2.42; C29 -0.49 0.34 4.12; H30 -1.24 -0.45 4.14; C31 0.60 0.38 5.03; H32 1.04 -0.49 5.52; C33 0.98 1.72 5.25; H34 1.79 2.05 5.89; C35 0.15 2.55 4.50; H36 0.20 3.64 4.44; C37 -0.77 1.74 3.72; H38 -1.81 2.09 3.65; H39 -0.60 1.93 2.31; Zr(s) -0.23 -0.14 -1.48; Al(s) -2.47 -1.05 0.07; Al(s) -0.12 -2.63 0.13; Al(s) -0.43 2.45 -0.07; Al(s) 2.20 1.03 -0.12"}}, "notes": ["Zr(N(CH3)2)3(Cp)* is taken as it lands from the gas, with no full bond from its Zr to the slab. A form with one may be much lower, and may be the one in which it lands on another face.", "Whatever has over nine atoms other than H is in a wider cell than the rest. Each energy is taken against its own cell's clean slab."], "notes_on_the_results": {"doubts": ["The minimum just before the top, with the reactants side by side, lies 0.10 eV below them apart, so the barrier from there is that much higher."]}, "run_times": ["a search for a fragment's poses with the learned potential PET-MAD (178 atoms): 3,676 s on 16 vCPUs (Intel Xeon).", "a search for a step's saddles with the learned potential PET-MAD (179 atoms): 7,165 s on 16 vCPUs (Intel Xeon).", "rev-vdW-DF2 search for a saddle and its ends in our DFT code, with the learned potential PET-MAD choosing the steps, 2 runs (179 atoms): 5,235 to 17,280 s each on 16 vCPUs (Intel Xeon).", "rev-vdW-DF2 relaxation of a slab in our DFT code (140 atoms): 65 s on 16 vCPUs (AMD EPYC).", "rev-vdW-DF2 single point on a slab in our DFT code, with a search for lower electronic states, 3 runs (140 to 179 atoms): 97 to 946 s each on 16 vCPUs (Intel Xeon).", "r²SCAN+rVV10 single point on a slab in our DFT code, with a search for lower electronic states, 2 runs (140 to 179 atoms): 175 to 317 s each on 16 vCPUs (AMD EPYC, Intel Xeon).", "optB88-vdW single point on a slab in our DFT code, with a search for lower electronic states, 2 runs (140 to 179 atoms): 56 to 122 s each on 16 vCPUs (AMD EPYC, Intel Xeon).", "RPBE single point on a slab in our DFT code, with a search for lower electronic states, 2 runs (140 to 179 atoms): 41 to 81 s each on 16 vCPUs (AMD EPYC).", "searches for saddles and their ends with a learned potential, and not DFT (179 atoms): 48 s on one shared H100.", "rev-vdW-DF2 relaxation of a held top in our DFT code, with the learned potential PET-MAD choosing the steps (179 atoms): 182 s on 16 vCPUs (AMD EPYC).", "rev-vdW-DF2 force constants of an adsorbate by finite differences in our DFT code, 7 runs (179 atoms): 1,080 to 1,814 s each on 16 vCPUs (AMD EPYC, Intel Xeon)."]}